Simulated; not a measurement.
{"formula": "NbCuSi", "space_group": "Pnma", "property": "orbital make-up of the electronic states", "method": {"name": "r²SCAN, with Löwdin's projections of the states", "program": "our DFT code", "known_error": "In our tests on 61 crystals, our DFT code and VASP agreed within 0.05 eV on a centre and 1 point on a share nine times in ten, but another choice of orbitals often changes a share by 10 to 60% of itself, and typically moves a centre by 0.1 eV, or by 0.3 for an early metal's d and 0.7 for a metal's p."}, "notes": ["Our DFT code projects the states on free atoms' orbitals, made orthogonal by Löwdin's method, and our own script averages over energy, so counts and shares are approximate.", "A shell's centre is the mean energy of the middle 80% of its filled states, over all its element's atoms, and its marks are the means around their 10% and 90% points. Its count includes its share of the bonds, so a formally empty shell has one too.", "Energies are from the Fermi level, and states are counted down to −12 eV, or −17 for Nb 4d and Si 3p. A shell may have gaps between its marks, so its centre is a mean and needn't be a level. Weight in a distant band can pull a mark far out, and the centre too.", "Densities of states are of both spins, and are converged to about 5%, except beside narrow peaks and in dips. Those at the Fermi level are averaged over about 0.1 eV, so beside a steep edge they take in its tail.", "The rest of the states lies in shells that aren't named, such as most elements' outer s, or in no orbital, as between the atoms. Most metals' empty p shells aren't projected on, so their neighbours' counts and shares take in part of that weight."], "structure": {"cell": {"a": 6.27, "b": 3.686, "c": 7.231}, "sites": [["Nb", "4c", 0.0156, 0.25, 0.1697], ["Cu", "4c", 0.1562, 0.25, 0.571], ["Si", "4c", 0.2813, 0.25, 0.8803]], "relaxed_in": "r²SCAN", "starting_structure": "a calculated one from the Alexandria database"}, "values": {"filled_shells": {"Nb 4d": {"electrons_per_atom": 4.5, "centre_eV": -2.71, "lower_mark_eV": -6.7, "upper_mark_eV": -0.7}, "Cu 3d": {"electrons_per_atom": 9.6, "centre_eV": -4.22, "lower_mark_eV": -5.3, "upper_mark_eV": -2.7}, "Si 3p": {"electrons_per_atom": 3.1, "centre_eV": -4.13, "lower_mark_eV": -6.6, "upper_mark_eV": -1.6}}, "states_at_the_fermi_level_per_eV_per_atom": 0.11, "mean_states_per_eV_per_atom_in_ranges_from_the_fermi_level": {"−1.5 to 0 eV": 0.46, "−0.3 to 0 eV": 0.23, "0 to 0.3 eV": 0.2, "0 to 1.5 eV": 0.48}, "shares_at_the_fermi_level_percent": {"Nb 4d": 71, "Si 3p": 12, "Cu 3d": 10, "the rest": 7}, "states_at_the_fermi_level_per_eV_per_atom_of_its_element": {"Nb 4d": 0.24, "Cu 3d": 0.034, "Si 3p": 0.04}}, "ground_state": {"method": "r²SCAN", "program": "our DFT code", "energy_above_hull_meV_per_atom": 23, "magnetic_order": "none"}, "notes_on_the_results": {"notes": ["Within 1.5 eV of the Fermi level the density of states, per eV and atom and averaged over about 0.1 eV, is highest (0.77) at −1.15 eV. Within 1.5 eV of the Fermi level it is lowest (0.084) at +0.05 eV.", "The remaining notes are on the crystal's structure and ground state.", "The crystal lies 23 meV per atom above another structure of this formula, one from OQMD in space group P4/nmm."]}, "run_times": {"this_property": ["Our DFT code, r²SCAN single point with density of states (12 atoms, 300 k-points, 1,782-point k-mesh for the density of states): 49 s on 16 vCPUs (Intel Xeon)."]}}